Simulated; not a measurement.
{"formula": "Pd6AgSb", "space_group": "P4/mmm", "property": "electric field gradients and quadrupole couplings", "method": {"name": "r²SCAN", "program": "our DFT code", "known_error": "In our tests on 74 crystals, 83 quadrupole couplings of various elements lay typically 10% from the measured ones, and within 25% four times in five, though small ones can be far off."}, "notes": ["The gradients are for atoms at rest. Vzz is the tensor's principal value of largest size. A coupling is the size of eQVzz/h, for the isotope's tabulated quadrupole moment Q (Stone, IAEA, INDC(NDS)-0833, 2021). A site's number counts its element's sites in the structure's order.", "Spin–orbit coupling is left out, which can move the gradients at and beside Sb. In our tests it moved some heavy elements' by next to nothing, and Bi's in Bi₂Se₃ by over half."], "caution": "Some of these results are doubtful; see the notes after them.", "values": {"sites": {"Pd1": {"Vzz_1e21_V_per_m2": 5.42, "asymmetry": 0.71, "isotope": "105Pd", "quadrupole_coupling_size_MHz": 86.5, "highest_NQR_line_MHz": 24.0}, "Pd2": {"Vzz_1e21_V_per_m2": -3.98, "asymmetry": 0.04, "isotope": "105Pd", "quadrupole_coupling_size_MHz": 63.6, "highest_NQR_line_MHz": 19.1}, "Ag": {"Vzz_1e21_V_per_m2": -0.62, "asymmetry": 0.0}, "Sb": {"Vzz_1e21_V_per_m2": 0.59, "asymmetry": 0.0, "Vzz_axis": "along c", "isotope": "121Sb", "quadrupole_coupling_size_MHz": 7.79, "highest_NQR_line_MHz": 2.34}}}, "structure": {"cell": {"a": 5.606, "c": 4.025}, "sites": [["Pd", "2e", 0, 0.5, 0.5], ["Pd", "4j", 0.2519, 0.2519, 0], ["Ag", "1b", 0, 0, 0.5], ["Sb", "1d", 0.5, 0.5, 0.5]], "relaxed_in": "r²SCAN", "starting_structure": "a guess, made by putting other elements into another crystal's structure, and relaxing or resizing it with learned potentials"}, "ground_state": {"method": "r²SCAN", "program": "our DFT code", "energy_above_hull_meV_per_atom": 23, "magnetic_order": "none"}, "notes_on_the_results": {"notes": ["At Sb, a coarser mesh of k-points changes the gradient by 6%.", "By Löwdin's projections, Sb's p orbital along the axis of Vzz holds 1.01 electrons, and the two across it 1.03 each on average. These counts move charge from anions to cations, so they compare only between sites with like neighbours, and to about 0.03 electron. In our tests an imbalance of under 0.2 electron followed the gradient poorly.", "The gradient at Pd1 and Pd2 is what is left of large parts that cancel. In our repeats of gradients over 0.3 × 10²¹ V/m² that passed our other checks, our DFT code's and VASP's sizes differed by over a quarter at 3 of 36 sites of Pd and 12 of 55 of Pt.", "At Pd1, Pd2 and Ag, a coarser mesh of k-points may change the gradient by up to a quarter, or by 0.04 × 10²¹ V/m² where it is small."]}, "run_times": {"this_property": ["Our DFT code, r²SCAN single point with electric field gradients (8 atoms, 3,146 k-points): 17 s on 16 vCPUs (AMD EPYC).", "Our DFT code, r²SCAN single point with electric field gradients (8 atoms, 1,408 k-points): 27 s on 4 vCPUs (AMD EPYC).", "Our DFT code, r²SCAN single point (8 atoms, 686 k-points): 22 s on 4 vCPUs (AMD EPYC).", "Together these used 7.8 vCPU-minutes."]}}